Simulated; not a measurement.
{"formula": "Sr3AlP3", "space_group": "Cmce", "property": "point defect", "of": {"defect": "S on P's site", "site": ["P", "16g", 0.1576, 0.2004, 0.6189]}, "method": {"name": "r²SCAN+rVV10 supercell at one k-point, searched from several starting structures in PBEsol, corrected for its size, and set against HSE06's band edges", "program": "VASP 6.6.1, with our DFT code for the band edges and the permittivity, and pydefect 0.10.1 for the correction"}, "notes": ["Only the nearest neighbours are listed, so longer bonds may be left out.", "The remaining notes are on the crystal's structure and ground state.", "The gap in r²SCAN+rVV10 is typically 20 to 30% too narrow, by our tests."], "caution": "Some of these results are doubtful; see the notes after them.", "structure": {"cell": {"a": 18.642, "b": 6.435, "c": 12.372}, "sites": [["Sr", "8f", 0, 0.1688, 0.1529], ["Sr", "16g", 0.1772, 0.1848, 0.8684], ["Al", "8d", 0.4159, 0, 0], ["P", "8f", 0, 0.2075, 0.4003], ["P", "16g", 0.1576, 0.2004, 0.6189]], "relaxed_in": "r²SCAN+rVV10", "starting_structure": "a calculated one from the Alexandria database"}, "values": {"host_band_gap_eV": 1.79, "stable_charges": [1, 0], "further_charges_may_be_stable": true, "transition_levels": [{"charges": "+1/0", "above_valence_band_eV": 1.76, "below_conduction_band_eV": 0.03, "kind": "shallow donor"}], "formation_energy_with_fermi_level_at_valence_band_top_eV": {"+1": -0.54, "0": 1.22}, "formation_energy_with_fermi_level_in_mid_gap_eV": 0.36, "growth_for_these_energies": {"favours_the_defect": "most", "chemical_potentials_from_elements_at_0_K_eV": {"S": -3.9, "P": -1.85}, "in_equilibrium_with": ["solid Sr₃Al₂P₄ from the Materials Project", "solid SrAl₄ from the Materials Project", "solid SrS from the Materials Project"]}}, "ground_state": {"method": "r²SCAN+rVV10", "program": "our DFT code", "energy_above_hull_meV_per_atom": 0, "magnetic_order": "none"}, "notes_on_the_results": {"notes": ["Charges from +1 to −1 were calculated, in a supercell of 56 atoms whose images lie 9.9 Å apart. There, at one mean-value k-point, away from Γ, VASP relaxed ten defect structures with PBEsol, and then, with r²SCAN+rVV10, the best at each charge that the defect held. A relaxation stops, often at its first step in the second functional, once it is predicted to gain under 4 meV more in the first or 8 meV in the second, and that gain is counted. One that runs out of steps may have up to 50 meV left. The size correction (after Kumagai and Oba) uses a static permittivity of 14.5 to 16.3 by axis. Of two sites it is on the one that is lowest at a charge of +1, by 0.37 eV in PBEsol. Its other charges were started only there, and on another site its levels may differ.", "Aligned by the mean electrostatic potential, HSE06's valence-band top lies 0.29 eV below r²SCAN+rVV10's, and its conduction-band bottom 0.12 eV above r²SCAN+rVV10's, whose gap is 1.39 eV with the supercell's settings. Unless it is said below, a deep level stays put while those edges move, so its depth changes by that edge's shift.", "The level (+1/0) is shallow: no deeper state of its electron was found by a search that began in PBEsol, and a hydrogen-like model with a calculated band mass of 0.6 free-electron masses binds it by roughly 0.034 eV.", "At a charge of +1, it has 1 Al at 2.40 Å and 6 Sr at 3.10 to 3.43 Å, where P had 1 Al at 2.39 Å and 6 Sr at 3.08 to 3.34 Å.", "At a charge of −1 the extra electrons spread widely from each of the search's usual starting structures that settled in PBEsol, whose conduction band lies too low. So three distorted starting structures were relaxed again at a k-point where that band lies 0.27 eV higher. None gave a settled structure with those electrons localised in the gap. A DX centre isn't ruled out.", "With the Fermi level less than 0.54 eV above the valence-band top its energy is below zero, so it would form until it had pushed the Fermi level back.", "The remaining notes are on the crystal's structure and ground state.", "Learned potentials relaxed some other structures of this formula and put them higher, and DFT didn't calculate them, so one may still be lower."], "on_the_method": {"known_error": "Twenty donors' levels were 0.15 eV from measured ones on average, but the seven deeper than 0.1 eV were 0.4 off and the worst 1.4; formation energies were 0.5 eV off for Schottky and Frenkel pairs, nearly all in halides, and a like calculation of neutral oxygen vacancies was 0.8 eV off."}}, "run_times": {"this_property": ["Our DFT code, r²SCAN single point (28 atoms, 12 k-points): 15 s on 4 vCPUs (AMD EPYC).", "Our DFT code, r²SCAN single point (28 atoms, 48 k-points): 19 s on 16 vCPUs (AMD EPYC).", "Our DFT code, r²SCAN single point with band energies (28 atoms, 12 k-points, bands at 31 k-points): 17 s on 16 vCPUs (AMD EPYC).", "Our DFT code, r²SCAN single point with band energies (28 atoms, 12 k-points, bands at 4 k-points): 19 s on 4 vCPUs (AMD EPYC).", "Our DFT code, HSE06 single point (28 atoms, 12 k-points): 90 s on 32 vCPUs (AMD EPYC).", "Our DFT code, r²SCAN single point with band energies (28 atoms, 45 k-points, bands at 4 k-points): 10 s on 16 vCPUs (AMD EPYC).", "Our DFT code, r²SCAN DFPT Γ-point phonons, permittivity and Born charges with their ground state (28 atoms, 45 k-points, further k-points of its own for the field's response): 3.6 min on 16 vCPUs (AMD EPYC).", "pydefect, finite-size charge corrections, 9 runs: 2 to 4 s each on 4 vCPUs, summing to 26 s.", "Its runs, timed or not, include those on the perfect crystal, and any on an element, but not those behind its hull of competing phases."]}}